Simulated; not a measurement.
{"formula": "AgF", "space_group": "Fm-3m", "property": "the electronic and static permittivities, Born charges and optical vibrations at Γ", "method": {"name": "the dielectric response, starting from the crystal as relaxed in RPBE", "program": "our DFT code", "as_run": ["Our DFT code calculated the response to a field and the vibrations at Γ by perturbation theory in RPBE, for the relaxed crystal."], "in_general": "Perturbation theory gives the electronic permittivity and, except in most magnets, the Born charges. Where it can't take the ground state's functional, another stands in. Harmonic vibrations give the ions' part. Against measurements, r²SCAN's electronic permittivity was typically 5% off (HSE06's 2%), at worst 31% high or 66% low, and the top frequency 3%. Across 120 crystals, r²SCAN's static permittivity was typically 4% off below 20, and 21% above. Our DFT code gives the electrons' response and force constants. A repeat uses VASP. Our own scripts take slopes where runs give only forces or Berry phases, impose symmetry and sum rules, find the modes, and apply Gonze and Lee's formulas.", "caveats": ["In our tests r²SCAN's ε∞ was 7% above measurement in GaAs, but 29% in Cu₂O, whose band edge has d states."]}, "notes": ["Our DFT code calculated the response to a field and the vibrations at Γ by perturbation theory in RPBE, for the relaxed crystal."], "caution": "Some of these results are doubtful; see the notes after them.", "values": {"electronic_permittivity": null, "static_permittivity": null, "refractive_index": null, "birefringence": null, "lowest_optical_vibration_at_Γ_in_cm⁻¹": null, "highest_vibration_at_Γ_without_the_longitudinal_shift_in_cm⁻¹": null, "highest_vibration_at_Γ_with_the_longitudinal_shift_in_cm⁻¹": null}, "structure": {"cell": {"a": 5.165}, "sites": [["Ag", "4a", 0, 0, 0], ["F", "4b", 0.5, 0.5, 0.5]], "relaxed_in": "RPBE", "starting_structure": "a measured one from the Crystallography Open Database"}, "notes_on_the_results": {"notes": ["This tool's values are printed only as calculated, and are too unsure to count as results. In RPBE the gap is only 0.07 eV, which is under the limit that we set for relying on the response to a field.", "Electronic permittivity ε∞, with the ions held: 4.19. Well below the gap and above the vibrations, the mean gives a refractive index of 2.046. In RPBE, whose gaps are usually too narrow, the least direct gap is only 1.29 eV, so the index and the figures that follow from it may be too large. In our tests r²SCAN's ε∞ was 7% above measurement in GaAs, but 29% in Cu₂O, whose band edge has d states.", "Born charges in e, as means over directions: Ag +1.40, F −1.40.", "Static permittivity, with the ions free and the cell held: 15.6. The ions' part comes from the vibration at 124 cm⁻¹, whose kinetic energy is 85% F and 15% Ag.", "Optical vibrations at Γ, without the longitudinal shift, in cm⁻¹: 124* (×3). Those marked * are infrared-active. With the field that a long polar wave brings, the highest frequency in any direction is 238 cm⁻¹."], "on_the_method": {"caveats": ["This tool's values are printed only as calculated, and are too unsure to count as results.", "In RPBE, whose gaps are usually too narrow, the least direct gap is only 1.29 eV, so the index and the figures that follow from it may be too large."]}}, "run_times": {"this_calculation": ["Our DFT code, RPBE DFPT Γ-point phonons, permittivity and Born charges with their ground state (2 atoms, 9×9×9 k-mesh, 10×10×10 k-mesh for the field's response in a reduced basis): 22 s on 4 vCPUs (Intel Xeon)."]}}